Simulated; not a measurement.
{"formula": "Mn2VO4(OH)", "space_group": "Pnma", "property": "Bader charges", "method": {"name": "r²SCAN+U (U = 1.7 eV on Mn and 1 eV on V), with Bader's analysis of the density", "program": "our DFT code", "known_error": "In our tests on over 100 crystals, our DFT code's and VASP's mean charges of an element differed by 0.01 e in the median, and by about 0.3 e at most, in perchlorates, where our DFT code's match a calculation with all the electrons."}, "notes": ["Sites are numbered by element in the order of the structure's list, and are given only where an element's atoms differ by 0.05 e or more.", "A Bader charge is not an oxidation state: in a salt it's usually smaller, and in an alloy it also counts how the atoms share the space.", "Our own script averages the atoms' charges, and gives any maximum of the density on a bond between two like atoms of a non-metal or metalloid to those atoms.", "The remaining notes are on the crystal's structure and ground state.", "In our tests on oxides of divalent Mn or Ni, the gap in r²SCAN with a U was mostly too narrow, by up to 1.8 eV.", "r²SCAN+U can choose the wrong magnetic order, or give one to a crystal that really has none."], "caution": "The crystal's structure or ground state is in some doubt; see the notes after the results.", "values": {"mean_charges_e": {"Mn": 1.59, "V": 2.28, "O": -1.22, "H": 0.62}, "charges_of_unlike_sites_e": {"O1": -1.35, "O2": -1.12, "O3": -1.25, "O4": -1.36, "O5": -1.06, "O6": -1.18, "O7": -1.2, "O8": -1.22}, "mean_basin_volumes_Å3": {"Mn": 10.2, "V": 7.6, "O": 14.8, "H": 1.9}}, "structure": {"cell": {"a": 14.906, "b": 6.094, "c": 9.159}, "sites": [["Mn", "4c", 0.0716, 0.25, 0.0806], ["Mn", "4c", 0.2872, 0.25, 0.1574], ["Mn", "8d", 0.1381, 0.5031, 0.3743], ["V", "4c", 0.0753, 0.25, 0.6861], ["V", "4c", 0.335, 0.25, 0.5257], ["O", "4c", 0.0535, 0.25, 0.3083], ["O", "4c", 0.0994, 0.25, 0.8665], ["O", "4c", 0.253, 0.25, 0.3852], ["O", "4c", 0.2744, 0.25, 0.9259], ["O", "4c", 0.4351, 0.25, 0.4464], ["O", "4c", 0.4615, 0.25, 0.8434], ["O", "8d", 0.1213, 0.0159, 0.609], ["O", "8d", 0.1712, 0.512, 0.1332], ["H", "4c", 0.2124, 0.25, 0.8907], ["H", "4c", 0.4924, 0.25, 0.1564]], "relaxed_in": "r²SCAN+U (U = 1.7 eV on Mn and 1 eV on V)", "starting_structure": "a measured one from the Crystallography Open Database"}, "ground_state": {"method": "r²SCAN+U", "program": "our DFT code", "energy_above_hull_meV_per_atom": 2, "magnetic_order": "ferrimagnetic"}, "notes_on_the_results": {"notes": ["The remaining notes are on the crystal's structure and ground state.", "In its magnetic order, a distortion shifts atoms by up to 0.01 Å, which is averaged out in the structure that is given."]}, "run_times": {"this_property": ["Our DFT code, r²SCAN+U single point with Bader charges (72 atoms, 48 k-points, spin-polarised): 8.0 min on 16 vCPUs (Intel Xeon)."]}}